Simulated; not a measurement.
{"formula": "Na2Al2ZrS6", "space_group": "C2/m", "property": "band gap", "method": {"name": "HSE06, without phonons or spin–orbit coupling, but for the values that name the coupling", "program": "dft", "known_error": "In our tests on 150 semiconductors to which it gave 1 to 4 eV, HSE06 missed the measured gap by 0.3 eV on average, and was up to about 1 eV too narrow in ionic ones."}, "notes": ["Coordinates of k are in the reciprocal axes of the conventional cell."], "structure": {"cell": {"a": 6.206, "b": 10.773, "c": 7.014, "beta": 106.95}, "sites": [["Na", "4g", 0, 0.1634, 0], ["Al", "4h", 0, 0.332, 0.5], ["Zr", "2c", 0, 0, 0.5], ["S", "4i", 0.2834, 0, 0.2966], ["S", "8j", 0.2395, 0.1752, 0.7047]], "relaxed_in": "r²SCAN", "starting_structure": "a calculated one from the Alexandria database"}, "values": {"band_gap_eV": 2.43, "gap_type": "indirect", "valence_top_at": "Γ", "conduction_bottom_at": "zone-boundary point k = (0.5, 0.5, 0)", "least_direct_gap_eV": 2.77, "least_direct_gap_at": "Γ", "band_gap_with_spin_orbit_eV": 2.42}, "ground_state": {"method": "r²SCAN", "program": "dft", "energy_above_hull_meV_per_atom": 43, "band_gap_eV": 1.87, "magnetic_order": "none"}, "notes_on_the_results": {"notes": ["The gap with spin–orbit coupling is HSE06's, less the 0.01 eV that the coupling takes from the gap in r²SCAN on this structure."]}, "run_times": {"this_property": ["HSE06 single point with band energies (11 atoms, 45 k-points, bands at 7 k-points): 23 s on 16 vCPUs (Intel Xeon).", "r²SCAN+SOC single point with band energies (11 atoms, 45 k-points, with a search for the band edges over many further k-points): 11 s on 16 vCPUs (Intel Xeon).", "Together these used 9.1 vCPU-minutes.", "Of these, the runs added for a study of the band edges with spin–orbit coupling (methods run: r²SCAN+SOC) used 2.9 vCPU-minutes.", "A calculation may also rest on runs that weren't added for it."]}}